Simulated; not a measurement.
{"title": "Selective deposition: MoO₂Cl₂ [dichlorodioxomolybdenum] on a layer of the inhibitor SiMe₃(NMe₂) [(dimethylamino)trimethylsilane] on Ru(0001), with a quarter layer of O in hcp hollows (2×2)", "layer": {"each_molecule_binds_by": "SiMe₃(NMe₂) → SiC₃H₉* + C₂H₆N*", "molecules_in_the_full_cell": 2, "molecules_per_nm2": 1.1, "note": "The layer is taken as given here, whether or not it would form and last at a process's temperature."}, "notation": "A star marks what is bound to the surface, and an inhibitor's group is written as its formula in square brackets.", "series": [{"series": "Selective deposition: MoO₂Cl₂ [dichlorodioxomolybdenum] on a layer of SiMe₃(NMe₂) [(dimethylamino)trimethylsilane] on each surface", "what_changes": "the surface"}, {"series": "Selective deposition: each precursor on a layer of SiMe₃(NMe₂) [(dimethylamino)trimethylsilane] on Ru(0001), with a quarter layer of O in hcp hollows (2×2)", "what_changes": "the precursor"}, {"series": "Selective deposition: MoO₂Cl₂ [dichlorodioxomolybdenum] on a layer of each inhibitor on Ru(0001), with a quarter layer of O in hcp hollows (2×2)", "what_changes": "the inhibitor"}], "method": {"slab": "The slab was cut from the bulk crystal, with 4 atomic layers. The lowest 2 are held at the bulk's places. Its pattern was then repeated in a wider cell. Learned potentials proposed the layer's packing. For this record DFT relaxed all but the 56 held atoms of the slab's 163 (Ru₁₁₂Si₂C₁₀H₃₀N₂O₇), in a periodic cell of 14.27 by 14.27 Å at 120° (1.76 nm²) that is 25 Å high. Those atoms and that height are the full layer's.", "dft": "Plane-wave PAW DFT, with a cutoff of 540 eV (around which the plane waves fade out), a 2×2 mesh of k-points shifted from Γ by 0.5 and 0.5 of a step, Gaussian smearing of 0.2 eV and a dipole correction. Each gas is one molecule in a box, at the same cutoff. Structures were converged on r²SCAN+rVV10's own forces, to 0.05 eV/Å, or at worst 0.1, unless a doubt says otherwise, by our optimiser, in which a learned potential only chooses the next point. Each energy is then a single point with a search for lower electronic states, magnetic ones included. The values in optB88-vdW and rev-vdW-DF2 are such single points on r²SCAN+rVV10's structures, and not those methods' own minima or saddles.", "search": "The structures were proposed by the potential PET-MAD (PET-MAD-S 1.6, learned from r²SCAN without spin), with D3(BJ) added. For binding, the whole precursor was dropped on the layer from up to 32 starts, and the lowest were briefly annealed with the layer. A reaction's own start counts as bound too, unless the potential's way in to it has a hump that would hinder it. A lower start behind such a hump is noted, or listed as a reaction if it binds by over 1.8 eV. Each search's energies count from the lowest, in DFT, of a few forms of the layer alone, among them any lower one that it had itself made. These reactions were searched, unless a note says otherwise: the sort that is fastest on the clean face and up to two others, at the roomiest places that the layer leaves, and the likeliest of a few sorts of attack on the inhibitor. For each, the precursor was lowered into the layer from up to 32 starts, held with its bonds half made, and annealed. The lowest structures were climbed to saddles, or scanned along those bonds. Where the top was low, the precursor was also drawn back out by stages, to look for a higher point on its way in. DFT then converged the best path's top and its products, but didn't follow the path between them. A saddle has a negative curvature in DFT along the reacting bonds, and may have soft unstable motions besides. Where none was reached, the top is a structure that springs held, without the springs' energy, which can lie above or below the true saddle. Where the way in has a top too, the values are for the one whose free energy at 500 K is estimated to be higher, and each rate takes whichever is higher by its own method and temperature. A second learned potential also annealed some of the best structures, and its structure is used where DFT found that clearly lower. A lower pose or path, or another reaction altogether, may exist.", "states": "All of these are r²SCAN+rVV10's, unless a key names another method. An atom's number is its place in the cell, and a bonded neighbour is any atom within about 1.3 times the sum of the covalent radii, which at a saddle can be a mere contact. Energies count from the surface before the step, with any arriving gas far away. Atoms' moments are Hirshfeld's. The dipole is the whole cell's, and is positive where its positive end is on top. The room above a site is the mean distance to the inhibitors' nearest heavy atom from points 1.5, 3 and 4.5 Å above it, each counted up to 6 Å. Positions are those of the precursor and the atoms that hold it, with the vacuum along +z.", "rates": "Rates are by transition-state theory, from each named method's energies on r²SCAN+rVV10's structures, with a value for each temperature. The spread is the range of the methods' logarithms. rev-vdW-DF2 and optB88-vdW are close kin, so their agreement shows little. Gases are ideal, with their translation, rigid rotation, symmetry number and spin. Vibrations from the clean face are r²SCAN+rVV10's harmonic ones for the same sort of state without the inhibitor, so they leave out any entropy that crowding takes. Estimated vibrations come from a rule of ours, which turns a gas's rigid motions into soft vibrations and is fitted to calculated ones, so their prefactors are only typical ones. On 919 calculated states, most of them outside that fit, it misses the free energy's thermal part by 12% on average (about 13-fold in a rate at 280 °C), and by far more with bulky ligands, so it's shifted to match a like calculated state where there is one. Every site is taken to cover 0.2 nm², to match the calculated one, to ignore its neighbours and to trap each molecule that strikes it while it's empty. Desorption follows from that by detailed balance. “At once” marks a constant over kT/h, about 10¹³ s⁻¹, where this theory fails and no spread is given. A reaction's rate is how fast an unreacted site is converted for good, if that were its only reaction. A product can fall back until its by-product leaves, or until a further step uses it up, which is assumed to take a second. Only the time that a site spends unreacted is counted, so a rate can exceed that step's. A reaction with no barrier, whose product lies below the bound molecule, is taken straight from the gas, with no wait as that molecule, so its rate is an upper limit. The rate includes the wait for a molecule, so it can't exceed the collisions, and methods that all reach that limit may still differ on the barrier. Tunnelling, other conformers and a weakly bound molecule's free gliding are left out, so the spread isn't the whole error. These are single steps on an ideal face, and not rates of growth."}, "known_errors": ["This method's transition states missed our check against measurements: r²SCAN+rVV10 put 18 of 19, mostly of small molecules on silicon and metals, lower against the gas than experiments do, and was off by 0.38 eV on average (76% of their mean size, or 3.7 decades in a rate at 250 °C), and rev-vdW-DF2 by 0.30 eV (59%). A second check judged r²SCAN+rVV10's mean errors by pass marks that we fixed beforehand. Its measurements are mostly of small molecules, and its desorptions mostly of weakly bound ones, near 200 K. The 55 free-energy barriers to desorption from metals were 22% off, mostly too high, which passes, but is no better than guessing one value for all (rev-vdW-DF2 was 30% off, mostly too low, and misses). Without Au and Ag r²SCAN+rVV10's error is 32%, which would miss. The 31 on bare oxides and graphite were 18% off, which passes (rev-vdW-DF2 was 29% off, and misses). The 20 prefactors of desorption were 1.5 decades off, mostly too high, which only just passes, but is no better than guessing one value for all. The 16 free-energy barriers to a first reaction on metals were 26% off, mostly too low, which misses (rev-vdW-DF2 was 26% off, mostly too low, and misses). The 14 free-energy barriers to a layer's decomposition on metals were 51% off, mostly too high, which misses, and is no better than guessing one value for all (rev-vdW-DF2 was 50% off, and misses). The worst was four times too high, in a perfect layer that left its fragments no free site, and 3 more layers gave no value. The 10 chances that a precursor reacts at a collision were 4.2 decades off, too high in 8, which misses, and is no better than guessing one value for all (rev-vdW-DF2 was 4.0 decades off, too high in 8, and misses). About half of those references are our estimates from the dose that saturates a face, whereas the calculation is for its best site. The 12 chances that H₂ or CH₄ reacts at a collision with a metal were 1.6 decades off, too high in 12, which passes (rev-vdW-DF2 was 1.0 decades off, too high in 10, and passes). The 43 full layers' densities were 27% off, which misses. On metals the outcome was right for 42 of 43 molecules that react on heating, and 18 of 27 that leave whole, which misses. Another 5 of its slowest cases hadn't ended. No rate was checked for a precursor of Mo, Ru or Hf, on a native oxide, or for any precursor on a layer.", "The layer is one packing in a small periodic cell, on an ideal slab, and a missing molecule repeats in every cell. A real layer has a range of gaps, and boundaries and dirt, and can spread aside to make room. A co-reactant can also change it, as by hydrolysing a silane's remaining ligands. So these numbers don't say whether a real film grows. No barrier in a layer has been checked against a measurement.", "Forty cases on layers were searched again, from another seed and with twice the effort. In r²SCAN+rVV10, 76 bound states moved by 0.06 eV on average (5% of the binding), and three were lower by 0.2 to 0.9 eV. 126 reactions' tops moved by 0.15 eV (13% of their mean distance from the gas's level): 12 were lower by 0.2 to 1.3 eV, and 14 higher by 0.2 to 1.0. So the fastest rate at 250 °C moved over a hundredfold on 17 of 75 faces. Both searches share their potentials and their rules for sites, and can miss the same path.", "Outside the rates, energies are electronic ones, extrapolated to no smearing, with no zero-point, thermal or entropy terms and no spin–orbit coupling. They hold for this slab and coverage, and the slab's size wasn't varied for this case.", "These are calculated steps on ideal slabs, and no forecast of whether or where a film grows, even where the methods agree. A rule that we built on such steps called 22 of 50 published cases of selective deposition rightly (44%), where always saying “no selectivity” gets 25."], "on_the_full_layer": {"the_layer_alone": {"room_above_the_roomiest_site_Å": 3.5, "work_function_eV": 3.73, "dipole_e_Å": 1.38}, "binding": {"doubts": ["Some of these results are doubtful; see the notes after them."], "value": {"quantity": "adsorption energy of the whole precursor, which is negative where it binds", "eV": {"r²SCAN+rVV10": -1.76, "optB88-vdW": -1.35, "rev-vdW-DF2": -1.27}, "agreement": "The slab's 3 methods with dispersion agree on the sign, and span 0.49 eV, or 28% of r²SCAN+rVV10's value."}, "held_by": "bonding of its Mo to the face's O, bonding of its Mo to the face's Ru, bonding of its Cl to the face's Ru and bonding of its O to the face's Ru", "shortest_distances_Å": {"its Cl to the face's Ru": 2.44, "its Mo to the face's Ru": 2.7, "its Mo to the face's O": 2.06}, "height_of_its_Mo_above_the_undisturbed_layer's_highest_heavy_atom_Å": -1.5, "bader_charge_of_the_bound_molecule_e": -0.73, "notes": ["In rev-vdW-DF2 the atoms' moments differ much from r²SCAN+rVV10's in the bound precursor."], "notes_on_the_results": {"doubts": ["The search moved inhibitors by up to 1.7 Å across the face, and the energies include that. No barrier to those moves was calculated, so the layer may block more than this shows."]}}, "reactions": [{"sort": "scission of its Mo–Cl bond", "equation": "MoO₂Cl₂ → MoO₂Cl* + Cl*", "outcome": "The learned potential found no barrier to the change of bonds, and DFT didn't test that.", "values": [{"quantity": "reaction energy with all the products on the surface, from the layer and the gas apart", "eV": {"r²SCAN+rVV10": -2.94, "optB88-vdW": -2.43, "rev-vdW-DF2": -2.39}, "agreement": "The slab's 3 methods with dispersion agree on the sign, and span 0.55 eV, or 19% of r²SCAN+rVV10's value."}], "states": [{"state": "the products on the surface", "energy_eV": -2.94, "lengths_Å": {"Mo164–Cl168": 2.9, "Mo164–O114": 2.32, "Cl168–Ru107": 2.5}, "height_of_its_Mo_above_the_undisturbed_layer's_highest_heavy_atom_Å": -2.0, "bonded_neighbours_Å": {"Ru107": "Cl168 2.50, 9 Ru at 2.57 to 2.74", "O114": "Ru86 2.05, Ru101 2.06, Ru93 2.08, Mo164 2.32", "Mo164": "O166 1.76, O165 1.80, O114 2.32, Cl167 2.35, Cl168 2.90, Ru86 2.50, Ru109 2.71, Ru98 2.86", "Cl168": "Ru107 2.50, Ru100 2.65, Mo164 2.90"}, "bader_charges_e": {"Ru107": 0.1, "O114": -1.0, "Mo164": 2.05, "Cl168": -0.54}, "work_function_eV": 4.31, "dipole_e_Å": 0.79}]}, {"sort": "the reaction of a pose as DFT relaxed it", "equation": "MoO₂Cl₂ → its products* (Mo–Cl parted)", "outcome": "A pose that the learned potential had reached from the gas, with springs keeping the precursor whole, reacted as DFT relaxed it. No barrier before that pose was searched for.", "values": [{"quantity": "reaction energy with all the products on the surface, from the layer and the gas apart", "eV": {"r²SCAN+rVV10": -3.02, "optB88-vdW": -2.54, "rev-vdW-DF2": -2.5}, "agreement": "The slab's 3 methods with dispersion agree on the sign, and span 0.52 eV, or 17% of r²SCAN+rVV10's value."}], "states": [{"state": "the products on the surface", "energy_eV": -3.02, "height_of_its_Mo_above_the_undisturbed_layer's_highest_heavy_atom_Å": -1.7, "bonded_neighbours_Å": {"Mo164": "O165 1.69, O166 1.79, O113 2.08, Cl168 2.34, Ru100 2.60, Ru107 2.89, Ru92 3.27"}, "bader_charges_e": {"Mo164": 2.19}, "work_function_eV": 4.3, "dipole_e_Å": 0.8}], "positions_Å": {"the products on the surface": "Ru92 -0.05 8.20 12.33; Ru98 5.09 9.95 12.28; Ru100 2.61 9.13 12.36; Ru102 7.64 10.88 12.30; Ru107 2.01 6.45 12.32; Ru109 7.12 8.28 12.27; O113 1.02 9.40 13.64; Mo164 2.20 8.07 14.70; O165 3.65 8.36 15.53; O166 2.04 6.32 14.38; Cl167 6.48 9.53 14.25; Cl168 0.58 8.42 16.34"}}], "not_searched": ["No further reaction was searched, since in the learned potential the precursor reacts freely with the face itself."], "rates": {"celsius": [250, 400, 550], "gas_pressure_Pa": 10, "log10_collisions_with_a_site_per_second": [4.2, 4.2, 4.1], "the_whole_molecule": {"vibrations": "estimated", "entropy_of_adsorption_J_per_mol_K_at_400_C_and_1_bar": -177, "desorption": {"log10_prefactor_per_second_at_400_C": 17.2, "arrhenius_activation_energy_eV_at_400_C": {"r²SCAN+rVV10": 1.63, "rev-vdW-DF2": 1.13, "optB88-vdW": 1.22}, "log10_rate_constant_per_second": {"r²SCAN+rVV10": [1.5, 5.0, 7.2], "rev-vdW-DF2": [6.2, 8.7, 10.2], "optB88-vdW": [5.4, 8.0, 9.7], "spread": [4.7, 3.7, 3.0]}}, "log10_share_of_sites_taken_if_it_did_not_react": {"r²SCAN+rVV10": [0.0, -0.9, -3.1], "rev-vdW-DF2": [-2.0, -4.5, -6.1], "optB88-vdW": [-1.2, -3.9, -5.6], "spread": [2.0, 3.6, 3.0]}}, "reactions": [{"equation": "MoO₂Cl₂ → MoO₂Cl* + Cl*", "note": "No barrier was found on the path to its product, so its rate is an upper limit.", "vibrations": "from the clean face and estimated", "log10_rate_per_site_per_second_if_it_were_the_only_reaction": {"r²SCAN+rVV10": [4.2, 4.2, 3.8], "rev-vdW-DF2": [4.2, 3.7, 0.8], "optB88-vdW": [4.2, 3.9, 1.0], "spread": [0.0, 0.5, 3.0]}}, {"equation": "MoO₂Cl₂ → its products* (Mo–Cl parted)", "note": "No barrier was found on the path to its product, so its rate is an upper limit.", "vibrations": "estimated", "log10_chance_that_a_colliding_molecule_reacts_before_it_leaves": {"r²SCAN+rVV10": [0.0, 0.0, -0.1], "rev-vdW-DF2": [0.0, -0.1, -2.7], "optB88-vdW": [0.0, -0.1, -2.4], "spread": [0.0, 0.1, 2.6]}, "log10_rate_per_site_per_second_if_it_were_the_only_reaction": {"r²SCAN+rVV10": [4.2, 4.2, 4.0], "rev-vdW-DF2": [4.2, 4.0, 1.5], "optB88-vdW": [4.2, 4.1, 1.7], "spread": [0.0, 0.2, 2.5]}}]}}, "on_the_layer_with_one_molecule_missing": {"the_layer_alone": {"room_above_the_roomiest_site_Å": 5.6, "work_function_eV": 4.4, "dipole_e_Å": 0.73}, "binding": {"value": {"quantity": "adsorption energy of the whole precursor, which is negative where it binds", "eV": {"r²SCAN+rVV10": -2.56, "optB88-vdW": -2.1, "rev-vdW-DF2": -2.03}, "agreement": "The slab's 3 methods with dispersion agree on the sign, and span 0.53 eV, or 21% of r²SCAN+rVV10's value."}, "held_by": "bonding of its Mo to the face's O, bonding of its Mo to the face's Ru, bonding of its Cl to the face's Ru and bonding of its O to the face's Ru", "shortest_distances_Å": {"its Cl to the face's Ru": 2.44, "its Mo to the face's Ru": 2.75, "its Mo to the face's O": 2.0}, "height_of_its_Mo_above_the_undisturbed_layer's_highest_heavy_atom_Å": -1.2, "bader_charge_of_the_bound_molecule_e": -0.58}, "reactions": [{"sort": "scission of its Mo–Cl bond", "equation": "MoO₂Cl₂ → MoO₂Cl* + Cl*", "outcome": "The learned potential found no barrier to the change of bonds, and DFT didn't test that.", "values": [{"quantity": "reaction energy with all the products on the surface, from the layer and the gas apart", "eV": {"r²SCAN+rVV10": -3.46, "optB88-vdW": -2.91, "rev-vdW-DF2": -2.93}, "agreement": "The slab's 3 methods with dispersion agree on the sign, and span 0.55 eV, or 16% of r²SCAN+rVV10's value."}], "states": [{"state": "the products on the surface", "energy_eV": -3.46, "lengths_Å": {"Mo142–Cl145": 5.0, "Cl145–Ru106": 2.46}, "height_of_its_Mo_above_the_undisturbed_layer's_highest_heavy_atom_Å": -1.6, "bonded_neighbours_Å": {"Ru106": "Cl145 2.46, 9 Ru at 2.57 to 2.72", "Mo142": "O143 1.77, O144 1.78, Cl146 2.28, Ru88 2.50, Ru102 2.61, Ru109 2.81", "Cl145": "Ru106 2.46, Ru85 2.50, Ru99 2.51"}, "bader_charges_e": {"Ru106": 0.11, "Mo142": 1.91, "Cl145": -0.44}, "work_function_eV": 4.7, "dipole_e_Å": 0.42}], "positions_Å": {"the products on the surface": "Ru85 0.50 10.94 12.42; Ru88 -4.57 9.18 12.38; Ru99 -1.45 12.64 12.41; Ru102 -6.61 10.98 12.39; Ru106 -2.04 10.00 12.30; Ru109 -7.16 8.23 12.36; Mo142 -5.89 9.58 14.46; O143 -7.03 8.22 14.45; O144 -6.87 11.07 14.44; Cl145 -1.11 11.05 14.32; Cl146 -4.33 9.72 16.13"}}, {"sort": "the reaction of a pose as DFT relaxed it", "equation": "MoO₂Cl₂ → its products* (Mo–Cl parted)", "outcome": "A pose that the learned potential had reached from the gas, with springs keeping the precursor whole, reacted as DFT relaxed it. No barrier before that pose was searched for.", "doubts": ["Some of these results are doubtful; see the notes after them."], "values": [{"quantity": "reaction energy with all the products on the surface, from the layer and the gas apart", "eV": {"r²SCAN+rVV10": -3.25, "optB88-vdW": -2.67, "rev-vdW-DF2": -2.7}, "agreement": "The slab's 3 methods with dispersion agree on the sign, and span 0.58 eV, or 18% of r²SCAN+rVV10's value."}], "states": [{"state": "the products on the surface", "energy_eV": -3.25, "height_of_its_Mo_above_the_undisturbed_layer's_highest_heavy_atom_Å": -1.6, "bonded_neighbours_Å": {"Mo142": "O144 1.77, O143 1.78, Cl145 2.28, Ru96 2.53, Ru91 2.60, Ru111 2.79"}, "bader_charges_e": {"Mo142": 1.91}, "work_function_eV": 4.62, "dipole_e_Å": 0.5}], "notes_on_the_results": {"doubts": ["The search moved inhibitors by up to 2.7 Å across the face, and the energies include that. No barrier to those moves was calculated, so the layer may block more than this shows."]}}], "not_searched": ["No further reaction was searched, since in the learned potential the precursor reacts freely with the face itself."], "rates": {"celsius": [250, 400, 550], "gas_pressure_Pa": 10, "log10_collisions_with_a_site_per_second": [4.2, 4.2, 4.1], "the_whole_molecule": {"vibrations": "estimated", "entropy_of_adsorption_J_per_mol_K_at_400_C_and_1_bar": -177, "desorption": {"log10_prefactor_per_second_at_400_C": 17.2, "arrhenius_activation_energy_eV_at_400_C": {"r²SCAN+rVV10": 2.43, "rev-vdW-DF2": 1.9, "optB88-vdW": 1.96}, "log10_rate_constant_per_second": {"r²SCAN+rVV10": [-6.3, -1.0, 2.3], "rev-vdW-DF2": [-1.2, 3.0, 5.5], "optB88-vdW": [-1.8, 2.5, 5.1], "spread": [5.1, 4.0, 3.2]}}, "log10_share_of_sites_taken_if_it_did_not_react": {"r²SCAN+rVV10": [0.0, 0.0, 0.0], "rev-vdW-DF2": [0.0, 0.0, -1.4], "optB88-vdW": [0.0, 0.0, -1.0], "spread": [0.0, 0.0, 1.4]}}, "reactions": [{"equation": "MoO₂Cl₂ → MoO₂Cl* + Cl*", "note": "No barrier was found on the path to its product, so its rate is an upper limit.", "vibrations": "from the clean face and estimated", "log10_chance_that_a_colliding_molecule_reacts_before_it_leaves": {"r²SCAN+rVV10": [0.0, 0.0, 0.0], "rev-vdW-DF2": [0.0, 0.0, -0.3], "optB88-vdW": [0.0, 0.0, -0.4], "spread": [0.0, 0.0, 0.4]}, "log10_rate_per_site_per_second_if_it_were_the_only_reaction": {"r²SCAN+rVV10": [4.2, 4.2, 4.1], "rev-vdW-DF2": [4.2, 4.2, 3.8], "optB88-vdW": [4.2, 4.2, 3.7], "spread": [0.0, 0.0, 0.4]}}, {"equation": "MoO₂Cl₂ → its products* (Mo–Cl parted)", "note": "No barrier was found on the path to its product, so its rate is an upper limit.", "vibrations": "estimated", "log10_rate_per_site_per_second_if_it_were_the_only_reaction": {"r²SCAN+rVV10": [4.2, 4.2, 4.1], "rev-vdW-DF2": [4.2, 4.2, 2.7], "optB88-vdW": [4.2, 4.2, 2.5], "spread": [0.0, 0.0, 1.6]}}]}}, "run_times": ["annealing of the layer with the learned potential PET-MAD and D3(BJ), 2 runs (141 to 163 atoms): 335 to 367 s each on 16 vCPUs (Intel Xeon).", "search for the precursor's poses on the layer with the learned potential PET-MAD and D3(BJ), 2 runs (146 to 168 atoms): 739 to 1,077 s each on 16 vCPUs (AMD EPYC, Intel Xeon).", "search for the precursor's reaction in the layer with the learned potential PET-MAD and D3(BJ), 2 runs (146 to 168 atoms): 1,564 to 2,281 s each on 16 vCPUs (Intel Xeon).", "r²SCAN+rVV10 relaxation of a molecule in the DFT code, with the learned potential PET-MAD choosing the steps (5 atoms): 22 s on 8 vCPUs (AMD EPYC).", "r²SCAN+rVV10 single point of a molecule in the DFT code, with a search for lower electronic states (5 atoms): 33 s on 8 vCPUs (AMD EPYC).", "r²SCAN+rVV10 relaxation, with the learned potential PET-MAD choosing the steps, 10 runs (141 to 168 atoms): 141 to 1,369 s each on 16 vCPUs (AMD EPYC, Intel Xeon).", "anneals by molecular dynamics, and relaxations with a learned potential, and not DFT, 2 runs (146 to 168 atoms): 158 to 178 s each on one shared H100.", "r²SCAN+rVV10 single point, with a search for lower electronic states, 8 runs (141 to 168 atoms): 1,866 to 5,287 s each on 16 vCPUs (AMD EPYC, Intel Xeon).", "r²SCAN+rVV10 relaxation, with the learned potential PET-MAD choosing the steps, 2 runs (146 to 168 atoms): 821 to 1,328 s each on 32 vCPUs (AMD EPYC).", "r²SCAN+rVV10 single point, with a search for lower electronic states, 2 runs (146 to 168 atoms): 1,179 to 1,239 s each on 32 vCPUs (AMD EPYC, Intel Xeon).", "rev-vdW-DF2 single point, with a search for lower electronic states, 6 runs (141 to 168 atoms): 1,174 to 3,050 s each on 16 vCPUs (AMD EPYC, Intel Xeon).", "optB88-vdW single point, with a search for lower electronic states, 5 runs (141 to 168 atoms): 1,031 to 2,846 s each on 16 vCPUs (AMD EPYC, Intel Xeon).", "rev-vdW-DF2 single point of a molecule in the DFT code, with a search for lower electronic states (5 atoms): 16 s on 8 vCPUs (AMD EPYC).", "optB88-vdW single point of a molecule in the DFT code, with a search for lower electronic states (5 atoms): 15 s on 8 vCPUs (AMD EPYC).", "rev-vdW-DF2 single point, with a search for lower electronic states, 2 runs (146 to 168 atoms): 508 to 1,048 s each on 32 vCPUs (AMD EPYC).", "optB88-vdW single point, with a search for lower electronic states, 3 runs (146 to 168 atoms): 1,154 to 1,965 s each on 32 vCPUs (Intel Xeon).", "a run of the DFT code that needed more memory (146 atoms): 1,554 s on 16 vCPUs (AMD EPYC)."]}